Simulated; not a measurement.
{"formula": "LiLa4CoO8", "space_group": "Cmmm", "property": "effective masses", "method": {"name": "r²SCAN+U without spin–orbit coupling or phonons, as the bare bands' conductivity masses, averaged over each edge's carriers at 300 K", "program": "The DFT code and BoltzTraP2 26.3.1"}, "notes": ["A carrier's mass is the harmonic mean over directions.", "The distance to the next band is the least at one k-point, among the states within 0.1 eV of the edge.", "The masses are averaged over magnetic domains.", "The moments are held in their order, which a real crystal may have lost at 300 K. Another order, even of nearly the same energy, can halve or double a heavy mass.", "Values are capped at 50 mₑ. A heavier mass is only rough, and the interpolation's noise can make it far too light.", "These masses can depend strongly on the U, and with the same U two codes differed by a quarter in one of our tests. Real carriers in such a crystal may hop as small polarons, which are left out.", "The remaining notes are on the crystal's structure and ground state.", "In our tests on oxides, the gap in r²SCAN with a U missed measured ones by 0.5 eV on average, and was about as often too wide as too narrow.", "r²SCAN+U can choose the wrong magnetic order, or give one to a crystal that really has none."], "caution": "Some of these results are doubtful; see the notes after them.", "structure": {"cell": {"a": 5.301, "b": 12.978, "c": 5.304}, "sites": [["Li", "2a", 0, 0, 0], ["La", "4i", 0, 0.3619, 0], ["La", "4j", 0, 0.1373, 0.5], ["Co", "2c", 0.5, 0, 0.5], ["O", "4i", 0, 0.1804, 0], ["O", "4j", 0, 0.3212, 0.5], ["O", "8o", 0.2546, 0, 0.2556]], "relaxed_in": "r²SCAN+U (U = 2.3 eV on Co)", "starting_structure": "a calculated one from the Materials Project"}, "values": {"electron_mass_mₑ": "over 50", "electron_masses_by_direction_mₑ": {"along a": 40, "along c": "over 50", "along b": "over 50"}, "electron_density_of_states_mass_mₑ": 17, "effective_density_of_conduction_states_at_300_K_per_cm3": 1.7e+21, "distance_to_the_next_conduction_band_of_its_spin_eV": 0.07, "hole_mass_mₑ": 6.1, "hole_masses_by_direction_mₑ": {"along b": 3.7, "along a": 6.4, "along c": 14}, "hole_density_of_states_mass_mₑ": 7.9, "effective_density_of_valence_states_at_300_K_per_cm3": 5.5e+20, "distance_to_the_next_valence_band_of_its_spin_eV": 0.01}, "ground_state": {"method": "r²SCAN+U", "program": "dft", "energy_above_hull_meV_per_atom": 0, "magnetic_order": "antiferromagnetic"}, "notes_on_the_results": {"notes": ["Electrons: 39.7 mₑ along a, 68 along c and 310 along b, with a harmonic mean of 70. Their density-of-states mass, with all bands and valleys, is 16.9 mₑ. At the edge's own wavevector, the next band of its spin lies 0.22 eV higher. Among the states within 0.1 eV of the edge, that vertical distance falls to about 0.07 eV.", "The magnetic cell is twice as large as the crystal's primitive cell. That folds the bands, so the next band can be the same one, brought from another wavevector."], "on_the_method": {"known_error": "We have no test on magnets or on bands as narrow as its electrons' and holes', whose masses depend strongly on the functional and the U, and whose real carriers often hop as small polarons."}}, "run_times": {"this_property": ["r²SCAN+U single point with band energies, 5 runs (28 atoms, 120 k-points, spin-polarised): from 37 s (bands at 44 k-points) to 4.7 min (bands at 320 k-points) on 16 vCPUs (AMD EPYC), summing to 11 min.", "BoltzTraP2, band interpolation and Boltzmann transport (28 atoms, 14 bands, 421 irreducible k-points): 7 s on 4 vCPUs (AMD EPYC).", "Together these used 3.0 vCPU-hours."]}}